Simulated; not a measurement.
{"formula": "Y5Sn2Si2", "space_group": "Cmce", "property": "plasma frequency and Fermi velocity", "method": {"name": "r²SCAN", "program": "The DFT code and BoltzTraP2 26.3.1", "known_error": "In our tests on 28 metals, its plasma frequencies missed the measured ones by 13% in the median and were mostly too high, most of all in the magnets Fe and FeSn, at 1.7 and 2.6 times the measured."}, "notes": ["BoltzTraP2 interpolated the bands from 207 irreducible k-points. The sums over the Fermi surface are at 300 K, without spin–orbit coupling. The plasma frequency is Drude's, unscreened. All electrons are taken to have one mean free path λ, which isn't calculated. Correlations that make electrons heavier are left out."], "values": {"plasma_frequency_eV": 2.32, "rms_fermi_velocity_1e5_m_per_s": 3.8, "resistivity_times_mean_free_path_1e-16_ohm_m2": 36.1, "lowest_plasma_frequency_eV": 1.48, "highest_plasma_frequency_eV": 2.8, "resistivity_times_mean_free_path_along_best_axis_1e-16_ohm_m2": 25.8, "resistivity_times_mean_free_path_along_worst_axis_1e-16_ohm_m2": 76.7}, "structure": {"cell": {"a": 15.234, "b": 7.865, "c": 7.833}, "sites": [["Y", "4a", 0, 0, 0], ["Y", "16g", 0.1289, 0.1723, 0.3286], ["Sn", "8d", 0.2096, 0, 0], ["Si", "8f", 0, 0.1244, 0.6245]], "relaxed_in": "r²SCAN", "starting_structure": "a calculated one from the Alexandria database"}, "ground_state": {"method": "r²SCAN", "program": "dft", "energy_above_hull_meV_per_atom": 33, "magnetic_order": "none"}, "notes_on_the_results": {"notes": ["The plasma frequency is 2.80 eV along c, 2.46 along b and 1.48 along a, with a root mean square of 2.32. On their own k-mesh, these sums have 0.37 states per eV and atom at the Fermi level.", "The resistivity times λ is 25.8 × 10⁻¹⁶ Ω m² along c, 31.8 along b and 76.7 along a, with a harmonic mean of 36.1."]}, "run_times": {"this_property": ["r²SCAN single point with band energies, 5 runs (18 atoms, 90 k-points): from 13 s (bands at 36 k-points) to 55 s (bands at 320 k-points) on 16 vCPUs (AMD EPYC), summing to 2.8 min.", "BoltzTraP2, band interpolation and Boltzmann transport, 3 runs (18 atoms, 8 bands): from 3 s (36 irreducible k-points) to 3 s (207 irreducible k-points) on 4 vCPUs (AMD EPYC), summing to 9 s.", "Together these used 45 vCPU-minutes."]}}